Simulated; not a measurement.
{"fragment": "CHCHCHCHCHCHCHC", "formula": "C8H7", "face": "θ-CuAl₂(001)", "about": "Part of a network of reactions for the thermal atomic layer deposition of CuAl2 on itself. The slab was cut from the crystal at rev-vdW-DF2's lattice (a = 6.044, c = 4.870 Å), and is 7.1 Å thick, with its lowest 55% of atoms held and Al outermost. In rev-vdW-DF2 it had the lowest surface energy of 29 endings of 9 low-index faces that aren't polar, each in its smallest cell, at chemical potentials midway between those of the film's equilibria with its two neighbouring solids. In rev-vdW-DF2's tests of this slab with Cl, CO and an adatom, a finer k-mesh than the energies' moved an energy of adsorption by up to 0.07 eV (5.8%), a wider cell (where the site was the same) by 0.02 eV (1.8%), and more held layers by 0.10 eV (8.0%), where the percentages are of those energies' mean size. The film is taken to be this form of the crystal, though it may grow in another, or be amorphous.", "method": "Plane-wave PAW DFT. rev-vdW-DF2 made the structures and vibrations, from starts that learned potentials proposed, and r²SCAN+rVV10, optB88-vdW and RPBE are single points on those structures. optB88-vdW is close kin to rev-vdW-DF2, so their agreement shows little, and RPBE has no dispersion, so it binds large fragments too weakly. A star marks what is adsorbed. Each fragment is alone in its cell on a clean face, where a film that grows is crowded and rough. Energies are electronic, with no zero-point energy unless they say so. The slab is Al64Cu24, with its lowest 48 atoms held, in a cell of 1.46 nm² by 25 Å, with a dipole correction. Its k-mesh is 3×3 for structures and 3×3 for energies, which are extrapolated from a Gaussian smearing of 0.2 eV. Each energy had a search for lower electronic states. rev-vdW-DF2's also tested for a magnet, and the other methods have spin only where it found one. Free molecules and solids were relaxed in rev-vdW-DF2 too, in cells and meshes of their own, and each method has one cutoff for them and the slab. Atoms count as bonded within 1.22 times the sum of their covalent radii plus 0.1 Å, and hollows of different stacking aren't told apart. Wavenumbers are with the slab held still, so by the reduced mass the stretch of a bond to one of its atoms is too low, by up to about half where that atom is much the lighter.", "search": "The learned potential PET-MAD relaxed 112 starts, which were made by docking it at random sites. It then tried 96 changes to the lowest. Another learned potential relaxed 144 more starts. DFT relaxed 5 of the proposed structures.", "known_errors": ["Against 9 binding energies of H, O and small molecules on Ru, Rh and Ir, derived from measurements, the mean absolute error was 0.33 eV (29% of the mean size) in rev-vdW-DF2, 0.49 (43%) in r²SCAN+rVV10, 0.33 (29%) in optB88-vdW and 0.29 (25%) in RPBE. In rev-vdW-DF2, all of them were too strong. RPBE's error is mostly that of NH₃ and two alkanes, which it binds too weakly or not at all. In rev-vdW-DF2, 7 differences between them of over 0.2 eV (0.61 on average) were 25% off, and 100% had the right sign. So rev-vdW-DF2 missed our pass mark (0.2 eV and 25%, with differences under 50% off and 85% right in sign). Trends between faces are barely tested. No measured case had a halogen, a precursor or a large ligand, or was on Mo or a compound.", "A random 75 early fragments were searched again, about three times as hard and from another seed. In rev-vdW-DF2 that found a state over 0.1 eV lower (3% of a mean formation energy) in 6 of them, by at most 0.8 eV. The larger ones among them had had about 50 to 65 starts on PET-MAD, where later ones have 112."], "first_starts_that_became_something_else_on_PET-MAD": {"cyclo[CH(CHCHC)CHCHCHCH]*": 3, "cyclo[CH(CHC)CHCHCHCHCH]*": 3, "cyclo[CH(C)CHCHCHCHCHCH]*": 3, "cyclo[CCH(CHCH)CHCHCHCH]*": 2, "others": 5}, "formation_energy_eV": {"reaction": "8 CH4(g) → CHCHCHCHCHCHCHC* + 12.5 H2(g)", "rev-vdW-DF2": 8.44, "r²SCAN+rVV10": 9.66, "optB88-vdW": 8.16, "RPBE": 10.64, "range": "2.48 eV, 27% of their mean size (1.50 eV without RPBE)", "signs": "agree"}, "in_rev-vdW-DF2": {"bonded": "C to 3 Al; C to 1 Al (×2); C to 2 Al", "bonds_to_the_slab_Å": {"C1–Al(s)": [2.0, 2.01, 2.04], "C6–Al(s)": [2.1], "C12–Al(s)": [2.08], "C14–Al(s)": [2.0, 2.02]}, "own_bonds_Å": {"C1–C2": 1.47, "C2–C4": 1.36, "C4–C6": 1.49, "C6–C8": 1.48, "C8–C10": 1.37, "C10–C12": 1.47, "C12–C14": 1.52}, "bader_charge_e": -4.53, "bader_charges_e": {"C1": -1.93, "C2": -0.03, "C4": -0.04, "C6": -0.51, "C8": -0.12, "C10": -0.07, "C12": -0.5, "C14": -1.33}, "work_function_eV": {"clean": 4.06, "with_it": 4.2}, "largest_move_of_a_slab_atom_Å": 0.68, "poses_and_their_eV_above_it_on_the_structures_mesh": [["C to 3 Al; C to 1 Al (×2); C to 2 Al", 0.0], ["C to 3 Al; C to 1 Al; C to 2 Al", 0.02], ["C to 3 Al; C to 1 Al (×4); C to 2 Al", 0.18], ["C to 3 Al; C to 1 Al (×2); C to 2 Al", 0.21], ["C to 3 Al; C to 1 Al (×3); C to 2 Al", 0.25]], "structure_Å": "C1 0.00 0.00 1.28; C2 -0.21 0.41 2.68; H3 0.51 0.01 3.41; C4 -1.16 1.23 3.19; H5 -1.09 1.43 4.27; C6 -2.28 1.95 2.50; H7 -2.37 2.97 2.92; C8 -3.61 1.31 2.47; H9 -4.45 2.01 2.31; C10 -3.92 -0.02 2.52; H11 -3.14 -0.71 2.87; C12 -5.16 -0.63 2.01; H13 -5.52 -1.47 2.63; C14 -6.25 0.29 1.46; H15 -6.75 0.92 2.22; Al(s) -1.49 -0.67 0.14; Al(s) 0.60 1.44 0.01; Al(s) 1.35 -1.25 0.42; Al(s) -2.25 2.36 0.45; Al(s) -4.42 -1.54 0.30; Al(s) -7.54 -0.57 0.20; Al(s) -5.38 1.49 0.08"}, "run_times": ["a search for a fragment's poses with the learned potential PET-MAD (103 atoms): 946 s on 16 vCPUs (AMD EPYC).", "relaxations with a learned potential, and not DFT (103 atoms): 35 s on one shared H100.", "rev-vdW-DF2 relaxation of a slab, 6 runs (88 to 103 atoms): 45 to 926 s each on 16 vCPUs (AMD EPYC, Intel Xeon).", "rev-vdW-DF2 single point on a slab, with a search for lower electronic states, 4 runs (88 to 103 atoms): 29 to 388 s each on 16 vCPUs (AMD EPYC, Intel Xeon).", "r²SCAN+rVV10 single point on a slab, with a search for lower electronic states, 2 runs (88 to 103 atoms): 112 to 611 s each on 16 vCPUs (AMD EPYC, Intel Xeon).", "optB88-vdW single point on a slab, with a search for lower electronic states, 2 runs (88 to 103 atoms): 32 to 54 s each on 16 vCPUs (AMD EPYC).", "RPBE single point on a slab, with a search for lower electronic states, 2 runs (88 to 103 atoms): 34 to 41 s each on 16 vCPUs (AMD EPYC).", "rev-vdW-DF2 force constants of an adsorbate by finite differences in the DFT code, 3 runs (103 atoms): 809 to 2,234 s each on 16 vCPUs (AMD EPYC, Intel Xeon)."]}